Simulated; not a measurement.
{"property": "segregation of a dopant, solute or vacancy to a planar fault", "host": "Rh", "host_structure": "fcc", "fault": "coherent twin boundary on (1 1 1)", "guest": "Nb on a site of Rh", "series": ["Guests on sites of Rh at the coherent twin boundary on (1 1 1) in fcc Rh"], "definition": "A segregation energy is that of the cell with the guest at a site, less that with it at the reference, 8.8 Å from the fault's middle. A negative one means that the fault binds the guest.", "method": "r²SCAN, with plane waves and PAW, in a fixed periodic cell of 192 sites, in which the faults lie 18 Å apart and the guest 9.3 Å from its images. The learned potential PET-MAD, which knows no charge, relaxed 15 starts, with the guest or its neighbours pushed off each site. r²SCAN relaxed every atom, from each ideal site, keeping each start's symmetry. The plane waves faded out smoothly about a cutoff of 450 eV, with Gaussian smearing of 0.2 eV, and energies are taken to zero width. It was relaxed on 4×4×1 k-points, and its energy is on 7×7×2. The DFT code's search for lower electronic states ran on each final structure, on the coarser mesh, and included magnetic ones. PBEsol and RPBE repeated the main sites as single points on r²SCAN's structures, at 360 and 360 eV. The structures were scaled by 0.995 for PBEsol and 1.014 for RPBE, which brings the pure host to that functional's own volume. There is no spin–orbit coupling, and no vibration or temperature. Neighbours are listed out to 3.28 Å, or to 1.22 times the nearest one's distance if that is more.", "known_errors": "No segregation energy has been checked directly. The changes that they imply in an intrinsic fault's energy missed their check against four measured alloys of Cu and Ag, with 5 to 10% of solute: all fell, as measured, but the median error was 75% (8 mJ/m²), and the three of Cu fell too far. Wider or longer cells, or denser k-meshes, moved the energies of ten substitutional solutes in nonmagnetic elemental metals by 0.005 eV (5%) on average, and at most by 0.02. Larger cells weren't tried in compounds. A search with three times the starts and no symmetry changed one of 13 cases drawn at random, none of them an interstitial, by over 0.01 eV. That was Ni in TiN, by 0.06, which can leave its site in several directions. A metal's expansion is an estimate, corrected by the finer mesh's stress and a guessed stiffness, and can differ by 0.05 Å from its relaxed structure's.", "segregation_energy_on_the_site_nearest_the_fault's_middle_eV": {"r2SCAN": -0.055, "PBEsol": -0.061, "RPBE": -0.053}, "agreement": "The methods agree on the sign. They span 0.008, or 14% of their mean size.", "lowest_site_near_the_fault": {"height_ang": -2.2, "segregation_energy_eV": {"r2SCAN": -0.13, "PBEsol": -0.119, "RPBE": -0.108}}, "sites": [{"height_ang": 0.0, "segregation_energy_eV": {"r2SCAN": -0.055, "PBEsol": -0.061, "RPBE": -0.053}, "r2SCAN": {"without_the_guest": {"stacking": "hexagonal", "neighbours_ang": "6 Rh at 2.688, 6 Rh at 2.693", "bader_charge_e": -0.01}, "neighbours_ang": "6 Rh at 2.683, 6 Rh at 2.694", "move_off_the_site_ang": 0.0, "bader_charge_e": 1.5, "segregation_on_the_coarser_mesh_eV": -0.06}}, {"height_ang": -2.2, "segregation_energy_eV": {"r2SCAN": -0.13, "PBEsol": -0.119, "RPBE": -0.108}, "r2SCAN": {"without_the_guest": {"stacking": "cubic", "neighbours_ang": "3 Rh at 2.682, 6 Rh at 2.688, 3 Rh at 2.693", "bader_charge_e": 0.01}, "neighbours_ang": "9 Rh at 2.681, 3 Rh at 2.716", "move_off_the_site_ang": 0.04, "bader_charge_e": 1.51, "segregation_on_the_coarser_mesh_eV": -0.145}}, {"height_ang": -4.39, "segregation_energy_eV": {"r2SCAN": -0.005}, "r2SCAN": {"without_the_guest": {"stacking": "cubic", "neighbours_ang": "3 Rh at 2.682, 9 Rh at 2.688", "bader_charge_e": 0.0}, "neighbours_ang": "6 Rh at 2.683, 3 Rh at 2.688, 3 Rh at 2.693", "move_off_the_site_ang": 0.0, "bader_charge_e": 1.51, "segregation_on_the_coarser_mesh_eV": -0.009}}, {"height_ang": -6.58, "segregation_energy_eV": {"r2SCAN": 0.017}, "r2SCAN": {"without_the_guest": {"stacking": "cubic", "neighbours_ang": "12 Rh at 2.688", "bader_charge_e": 0.0}, "neighbours_ang": "6 Rh at 2.682, 3 Rh at 2.693, 3 Rh at 2.698", "move_off_the_site_ang": 0.0, "bader_charge_e": 1.51, "segregation_on_the_coarser_mesh_eV": 0.01}}, {"height_ang": -8.78, "role": "the reference", "stands_at_eV": 0.0, "r2SCAN": {"without_the_guest": {"stacking": "cubic", "neighbours_ang": "12 Rh at 2.688", "bader_charge_e": 0.0}, "neighbours_ang": "6 Rh at 2.682, 6 Rh at 2.694", "move_off_the_site_ang": 0.0, "bader_charge_e": 1.51}}], "change_in_the_fault's_energy_for_each_percent_of_those_sites_mJ_per_m2": {"about": "It's an estimate for dilute guests spread at random, with no segregation. One part sums the energies on the 5 atomic planes of Rh nearest the fault, and is uncertain by about 2.2, from the reference alone. The other is from the fault's own stress, as each per cent changes the lattice by +0.084%, taken as alike along all axes.", "r2SCAN": -8.9, "its_parts": {"from_the_sites": -8.3, "from_the_lattice": -0.6}}, "relaxation_volume_at_the_reference_from_the_cell's_pressure_r2SCAN_ang3": 3.4, "clean_fault_r2SCAN": {"energy_mJ_per_m2": 118, "expansion_along_the_normal_ang": 0.0, "volume_for_each_site_ang3": 13.73}, "perfect_crystal_r2SCAN": {"space_group": "Fm-3m (225)", "unstrained_cell_to_which_the_indices_refer": {"a_ang": 3.801, "b_ang": 3.801, "c_ang": 3.801, "alpha": 90.0, "beta": 90.0, "gamma": 90.0}, "bulk_modulus_at_fixed_shape_and_sites_GPa": 281}, "structures_r2SCAN": {"about": "The atoms are those nearest the guest, in Å from it, with z along the fault's normal.", "cell_ang": [[8.063, -4.655, 0.0], [0.0, 9.311, 0.0], [0.0, 0.0, 35.118]], "at_a_height_of_0.0_ang": ["Nb 0.000 0.000 0.000", "Rh -1.342 0.775 -2.191", "Rh -1.342 0.775 2.191", "Rh 0.000 -1.549 -2.191", "Rh 0.000 -1.549 2.191", "Rh 1.342 0.775 -2.191", "Rh 1.342 0.775 2.191", "Rh 1.345 2.334 0.000", "Rh 2.694 -0.002 0.000", "Rh -1.349 -2.332 0.000", "Rh 1.349 -2.332 0.000", "Rh -2.694 -0.002 0.000", "Rh -1.345 2.334 0.000", "Rh -2.688 -1.552 -2.202", "Rh -2.688 -1.552 2.202", "Rh 2.688 -1.552 -2.202", "Rh 2.688 -1.552 2.202", "Rh 0.000 3.104 -2.202", "Rh 0.000 3.104 2.202", "Rh -1.342 -0.775 -4.387", "Rh -1.342 -0.775 4.387", "Rh 0.000 1.550 -4.387", "Rh 0.000 1.550 4.387", "Rh 1.342 -0.775 -4.387", "Rh 1.342 -0.775 4.387", "Rh 4.031 2.327 0.000", "Rh 0.000 -4.654 0.000", "Rh -4.031 2.327 0.000", "Rh 4.031 0.778 -2.205", "Rh 4.031 0.778 2.205"], "at_the_reference": ["Nb 0.000 0.000 0.000", "Rh 1.341 2.323 0.000", "Rh 2.682 0.000 0.000", "Rh -1.341 -2.323 0.000", "Rh 1.341 -2.323 0.000", "Rh -2.682 0.000 0.000", "Rh -1.341 2.323 0.000", "Rh 1.345 0.776 -2.202", "Rh -1.345 -0.776 2.202", "Rh 1.345 -0.776 2.202", "Rh 0.000 -1.553 -2.202", "Rh 0.000 1.553 2.202", "Rh -1.345 0.776 -2.202", "Rh 2.687 1.552 2.197", "Rh -2.687 -1.552 -2.197", "Rh 0.000 -3.103 2.197", "Rh 2.687 -1.552 -2.197", "Rh -2.687 1.552 2.197", "Rh 0.000 3.103 -2.197", "Rh 4.032 2.328 0.000", "Rh 0.000 4.655 0.000", "Rh 4.032 -2.328 0.000", "Rh 2.691 -3.103 2.200", "Rh 1.342 -3.882 -2.200", "Rh -1.342 3.882 2.200", "Rh -2.691 3.103 -2.200", "Rh 1.343 0.775 4.398", "Rh -1.343 -0.775 -4.398", "Rh 0.000 -1.550 4.398", "Rh 1.343 -0.775 -4.398"]}, "run_times": ["r²SCAN relaxation of the perfect crystal, in the DFT code (1 atoms): 13 s on 8 vCPUs (AMD EPYC).", "r²SCAN relaxation of a fault, with single points of it and of the perfect crystal, in the DFT code (16 atoms): 461 s on 16 vCPUs (AMD EPYC).", "a search of a guest's sites and forms on the learned potential PET-MAD (192 atoms): 64 s on 16 vCPUs (Intel Xeon).", "r²SCAN runs of the wide cell without a guest, in the DFT code, 2 runs (192 atoms): 280 to 958 s each on 16 vCPUs (AMD EPYC, Intel Xeon).", "r²SCAN relaxation and single point of a guest at one site, in the DFT code, 5 runs (192 atoms): 2,626 to 4,059 s each on 32 vCPUs (AMD EPYC 9755, Intel Xeon).", "PBEsol search for the perfect crystal's volume, in the DFT code (1 atoms): 7 s on 8 vCPUs (AMD EPYC).", "PBEsol single points on r²SCAN's structures, in the DFT code, 3 runs (192 atoms): 1,003 to 3,388 s each on 16 vCPUs (AMD EPYC, Intel Xeon, Intel Xeon 6975P-C).", "RPBE search for the perfect crystal's volume, in the DFT code (1 atoms): 8 s on 8 vCPUs (AMD EPYC).", "RPBE single points on r²SCAN's structures, in the DFT code, 3 runs (192 atoms): 890 to 3,624 s each on 16 vCPUs (AMD EPYC 9755, Intel Xeon 6975P-C)."]}